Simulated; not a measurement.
{"series": "The residual resistivity of Ta (bcc) with Hf on sites of Ta", "what_changes": "their number", "about": "These values are gathered from the members' own records, and the series may have further members that aren't given here. A pair of members is compared in the methods that have both. The methods disagree on it if two put it in opposite orders, each by more than any stated margin, and it's otherwise too close to tell if one is within that margin. Signs are counted likewise. A percentage is null where the mean size is within the margin. Agreement between methods doesn't show that they're right.", "quantities": [{"quantity": "the residual resistivity, in µΩ·cm", "methods_and_checks": ["The Kubo–Greenwood formula on plane-wave DFT in VASP, with our own extrapolation from an added scattering rate η to none, in three random supercells of about 200 sites, with their atoms at rest after relaxations by a learned potential and then PBEsol. The cells' scatter leaves a value unsure by several per cent or more, in all the methods alike, so close members' order is unsure. We didn't calculate whether a crystal would hold so much disorder. We compared about 680 of our results with about 3 defects for each 100 sites, in PBEsol, with the dilute limit by another method and program, which they needn't match exactly. In hosts with ample carriers, about 530 defects with no spin gave a median of 0.99 times that limit, with four fifths between 0.78 and 1.22 times, and all between 0.3 and 2.5. Another 70 weak scatterers, whose limit is under 5 µΩ·cm, gave 0.8 to 2.3 times, and 34 that were run with spin 0.2 to 1.9. In semimetals and other hosts with few carriers, 46 gave 0.1 to 3.3 times. That leaves out the cases that we call unresolved and ten whose guests lay in another place, and no larger amount was compared. The functionals share these errors, so their spread is no bound on them. This method narrowly passed its lab check on crystals. r²SCAN (or PBEsol, for three with moments) was off by a factor of 1.32 on average, where our limit for passing is 1.35, against the measured residual resistivities of 21 crystals with 2 to 26% of vacancies or solutes. It gave 0.6 to 1.3 times the measured value, but 3.5 times for one nitride whose perfect crystal is unstable. It put in the right order all ten pairs that differ only in amount, and whose measured values differ by over 20%. None had interstitials or exchanged atoms, and none was of NiAl, TiN, Ru, Mo, Rh or Ir."], "members": [{"member": "3.0 for each 100 of all its sites", "r²SCAN": 3.0, "PBEsol": 2.9, "LDA": 2.7}, {"member": "12.0 for each 100 of all its sites", "r²SCAN": 11.5, "PBEsol": 11.1, "LDA": 10.4}], "agreement": {"margin": 2.0, "all methods": {"on_each_member's_sign": {"agree": 2, "disagree": 0}, "on_each_pair's_order": {"agree": 1, "disagree": 0}}, "PBEsol against r²SCAN": {"on_each_member's_sign": {"agree": 2, "disagree": 0}, "on_each_pair's_order": {"agree": 1, "disagree": 0}, "mean_difference": -0.25, "mean_absolute_difference_as_percent_of_the_mean_size": 3.4, "mean_absolute_difference_in_changes_between_members_as_percent_of_their_mean_size": 3.5}, "LDA against r²SCAN": {"on_each_member's_sign": {"agree": 2, "disagree": 0}, "on_each_pair's_order": {"agree": 1, "disagree": 0}, "mean_difference": -0.7, "mean_absolute_difference_as_percent_of_the_mean_size": 9.7, "mean_absolute_difference_in_changes_between_members_as_percent_of_their_mean_size": 9.4}}}]}